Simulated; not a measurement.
{"formula": "Mg8PtSn2", "space_group": "Immm", "property": "plasma frequency and Fermi velocity", "method": {"name": "r²SCAN", "program": "The DFT code and BoltzTraP2 26.3.1", "known_error": "In our tests on 28 metals, its plasma frequencies missed the measured ones by 13% in the median and were mostly too high, most of all in the magnets Fe and FeSn, at 1.7 and 2.6 times the measured."}, "notes": ["BoltzTraP2 interpolated the bands from 5080 irreducible k-points. The sums over the Fermi surface are at 300 K, without spin–orbit coupling. The plasma frequency is Drude's, unscreened. All electrons are taken to have one mean free path λ, which isn't calculated. Correlations that make electrons heavier are left out."], "caution": "The crystal's structure or ground state is in some doubt; see the notes after the results.", "structure": {"cell": {"a": 4.843, "b": 6.732, "c": 14.44}, "sites": [["Mg", "4g", 0, 0.2261, 0], ["Mg", "4i", 0, 0, 0.1801], ["Mg", "8l", 0, 0.2438, 0.3657], ["Pt", "2b", 0, 0.5, 0.5], ["Sn", "4j", 0.5, 0, 0.3209]], "relaxed_in": "r²SCAN", "starting_structure": "a calculated one from the Alexandria database"}, "values": {"plasma_frequency_eV": 4.16, "rms_fermi_velocity_1e5_m_per_s": 7.11, "resistivity_times_mean_free_path_1e-16_ohm_m2": 21.4, "lowest_plasma_frequency_eV": 3.51, "highest_plasma_frequency_eV": 4.95, "resistivity_times_mean_free_path_along_best_axis_1e-16_ohm_m2": 16.2, "resistivity_times_mean_free_path_along_worst_axis_1e-16_ohm_m2": 28.8}, "ground_state": {"method": "r²SCAN", "program": "dft", "energy_above_hull_meV_per_atom": 67, "magnetic_order": "none"}, "notes_on_the_results": {"notes": ["The plasma frequency is 4.95 eV along a, 3.87 along b and 3.51 along c, with a root mean square of 4.16. On their own k-mesh, these sums have 0.28 states per eV and atom at the Fermi level.", "The resistivity times λ is 16.2 × 10⁻¹⁶ Ω m² along a, 22.7 along b and 28.8 along c, with a harmonic mean of 21.4.", "The remaining notes are on the crystal's structure and ground state.", "The crystal's relaxation moved far from the starting structure.", "The crystal's relaxation began in space group C2/m with 11 atoms in the primitive cell, and ended within 0.03 Å of the higher symmetry of space group Immm."]}, "run_times": {"this_property": ["r²SCAN single point with band energies, 11 runs (11 atoms, 192 k-points): from 12 s (bands at 94 k-points) to 40 s (bands at 1,708 k-points) on 16 vCPUs (AMD EPYC), summing to 4.4 min.", "BoltzTraP2, band interpolation and Boltzmann transport, 4 runs (11 atoms): from 6 s (4 bands, 94 irreducible k-points) to 23 s (5 bands, 1,708 irreducible k-points) on 4 vCPUs (AMD EPYC), summing to 45 s.", "BoltzTraP2, band interpolation and Boltzmann transport (11 atoms, 5 bands, 5,080 irreducible k-points): 67 s on 32 vCPUs (AMD EPYC).", "Together these used 1.8 vCPU-hours."]}}